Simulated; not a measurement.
{"formula": "Bi2TeS2", "space_group": "R3m", "property": "phonon spectrum", "method": {"name": "harmonic phonons by finite displacements in r²SCAN+rVV10", "program": "The DFT code for the forces and phonopy 4.13 for the interpolation, with our own scripts for the force constants and sums", "known_error": "In our tests of r²SCAN on insulators without moments, the highest optical frequency at Γ, without any longitudinal shift, was typically 1.3% from the measured one (91 crystals) and the entropy at 298 K 1.2% (62), with nine in ten within about 6 and 4%, but one soft polar mode was 30% too low."}, "notes": ["The force constants are from frozen waves at 8 distinct wavevectors, on a superlattice that is at least 16 Å across.", "The LO–TO splitting is from Born charges and ε∞ found by perturbation theory with r²SCAN.", "The optical frequencies at Γ are without the shift of the longitudinal modes.", "The sums over the modes are given whether or not the crystal survives to each temperature, and leave out anharmonicity and thermal expansion.", "An instability between the calculated wavevectors could be missed, as could a weak one to a uniform strain.", "The Debye temperature is that of a Debye spectrum with the same mean frequency, and can lie far from the usual one, which rests on the sound waves.", "The dispersion's lines are in the reciprocal axes of the conventional cell, and run from Γ up to the wave that doubles the primitive cell. A point with * is interpolated, which is least sure for the lowest branches, and can make a real mode imaginary. At ζ = 0 the longitudinal modes have their shift for that direction.", "Wavevectors q are in the reciprocal axes of the conventional cell.", "The vibrations are calculated without spin–orbit coupling, which can shift them with such heavy atoms.", "The remaining notes are on the crystal's structure and ground state.", "The ground state's two gaps alone don't show whether spin–orbit coupling has inverted the bands.", "Without spin–orbit coupling, the gap in r²SCAN+rVV10 of a compound of Pb, Bi or Po can be far wider than the real one, as it is in PbTe and Bi₂Te₃.", "With spin–orbit coupling a gap in r²SCAN+rVV10 is usually too narrow, unless the bands are inverted, so it needn't be nearer the real one than the gap without."], "values": {"has_imaginary_modes": false, "highest_frequency_cm-1": 250, "optical_frequencies_at_gamma_cm-1": [37, 37, 72, 91, 91, 135, 135, 166, 210, 213, 213, 244], "highest_longitudinal_frequency_at_gamma_cm-1": 245, "frequencies_at_zone_boundary_cm-1": {"q = (0, 0, 3/2)": [16, 16, 28, 36, 36, 66, 104, 104, 136, 136, 167, 212, 212, 241, 246], "q = (1/2, 0, 1/2)": [43, 46, 50, 55, 69, 88, 98, 114, 132, 134, 150, 178, 199, 204, 240], "q = (0, 1/2, 1)": [45, 47, 50, 55, 69, 88, 105, 110, 130, 142, 148, 180, 198, 206, 239]}, "dispersion_cm-1": {"(ζ, 0, 0)": {"ζ = 0": [0, 0, 0, 37, 38, 72, 91, 122, 135, 166, 209, 210, 213, 226, 244], "ζ = 3/8*": [42, 45, 47, 54, 72, 87, 102, 116, 125, 130, 146, 181, 200, 209, 242], "ζ = 3/4": [34, 37, 42, 50, 66, 76, 100, 109, 134, 142, 152, 191, 203, 220, 246], "ζ = 9/8*": [22, 22, 38, 38, 52, 67, 100, 116, 135, 156, 173, 191, 209, 236, 250], "ζ = 3/2": [45, 47, 50, 55, 69, 88, 105, 110, 130, 142, 148, 180, 198, 206, 239]}, "(ζ, ζ, 0)": {"ζ = 0": [0, 0, 0, 37, 38, 72, 91, 122, 135, 166, 209, 210, 213, 226, 244], "ζ = 1/6*": [36, 42, 48, 54, 65, 79, 103, 112, 129, 143, 152, 170, 204, 220, 242], "ζ = 1/4": [42, 53, 57, 63, 72, 87, 100, 108, 133, 135, 152, 171, 201, 209, 235], "ζ = 1/3*": [45, 55, 59, 65, 85, 89, 105, 110, 121, 134, 151, 177, 202, 203, 237], "ζ = 1/2": [45, 47, 50, 55, 69, 88, 105, 110, 130, 142, 148, 180, 198, 206, 239]}, "(0, 0, ζ)": {"ζ = 0": [0, 0, 0, 37, 37, 73, 91, 91, 135, 135, 166, 213, 213, 241, 245], "ζ = 3/8*": [6, 6, 10, 37, 37, 72, 93, 93, 135, 135, 166, 213, 213, 241, 245], "ζ = 3/4*": [11, 11, 19, 36, 36, 70, 98, 98, 135, 135, 167, 213, 213, 241, 245], "ζ = 9/8*": [14, 14, 25, 36, 36, 67, 102, 102, 136, 136, 167, 212, 212, 241, 246], "ζ = 3/2": [16, 16, 28, 36, 36, 66, 104, 104, 136, 136, 167, 212, 212, 241, 246]}}, "density_of_states": {"bin_width_cm-1": 20, "percent_of_modes": [0, 6, 20, 9, 6, 12, 11, 8, 5, 3, 11, 5, 4]}, "mean_frequency_cm-1": 121, "mean_frequency_by_element_cm-1": {"Bi": 74, "Te": 103, "S": 176}, "debye_temperature_of_the_mean_frequency_K": 232, "widest_gap_cm-1": 0, "zero_point_energy_meV_per_atom": 22.5, "vibrational_free_energy_meV_per_atom": {"50 K": 21, "100 K": 14, "200 K": -14, "298 K": -53, "600 K": -218, "1000 K": -496}, "vibrational_entropy_J_per_K_mol_atoms": {"50 K": 8.1, "100 K": 18.8, "200 K": 33.6, "298 K": 43.1, "600 K": 60.2, "1000 K": 72.9}, "isochoric_heat_capacity_J_per_K_mol_atoms": {"50 K": 11.7, "100 K": 19.0, "200 K": 23.1, "298 K": 24.1, "600 K": 24.7, "1000 K": 24.9}, "isochoric_specific_heat_at_298_K_J_per_g_K": 0.197, "mean_on_site_force_constant_N_per_m": {"Bi": 89, "Te": 91, "S": 64}, "rms_displacement_along_one_axis_at_298_K_Å": {"Bi": 0.114, "Te": 0.109, "S": 0.116}, "rms_displacement_along_one_axis_at_0_K_Å": {"Bi": 0.037, "Te": 0.04, "S": 0.059}, "rms_displacement_by_axis_at_298_K_Å": {"Bi": {"c": 0.125, "perpendicular to c": 0.108}, "Te": {"c": 0.112, "perpendicular to c": 0.107}, "S": {"c": 0.115, "perpendicular to c": 0.116}}}, "structure": {"cell": {"a": 4.135, "c": 29.173}, "sites": [["Bi", "3a", 0, 0, 0], ["Bi", "3a", 0, 0, 0.2097], ["Te", "3a", 0, 0, 0.3957], ["S", "3a", 0, 0, 0.6035], ["S", "3a", 0, 0, 0.829]], "relaxed_in": "r²SCAN+rVV10", "starting_structure": "a calculated one, made by putting other elements into a structure from the Materials Project or the Crystallography Open Database and relaxing it with the learned potential PET-OMat"}, "ground_state": {"method": "r²SCAN+rVV10", "program": "dft", "energy_above_hull_meV_per_atom": 21, "magnetic_order": "none"}, "notes_on_the_results": {"notes": ["The zone's boundary is listed only where a wave doubles the cell. The softest mode there has 75% of its kinetic energy on Bi and 18% on Te, and moves the atoms mostly perpendicular to c. Bi moves furthest.", "The spectrum has no gap wider than 6 cm⁻¹."]}, "run_times": {"this_property": ["r²SCAN+rVV10 single point (5 atoms, 512 k-points): 18 s on 4 vCPUs (AMD EPYC).", "r²SCAN+rVV10 single point, 71 runs: from 9 s (5 atoms, 512 k-points) to 95 s (20 atoms, 128 k-points) on 16 vCPUs, summing to 43 min.", "r²SCAN DFPT permittivity and Born charges with their ground state (5 atoms, 200 k-points, 675-point k-mesh for the density and further k-points of its own for the field's response): 26 s on 16 vCPUs (AMD EPYC).", "phonopy, phonon spectrum and thermal properties from given force constants (5 atoms): 2 s on 4 vCPUs (AMD EPYC).", "phonopy, phonon density of states from given force constants (5 atoms): 2 s on 4 vCPUs (AMD EPYC).", "phonopy, phonon dispersion from given force constants (5 atoms): 2 s on 4 vCPUs (AMD EPYC).", "Together these used 12 vCPU-hours."]}}